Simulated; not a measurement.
{"formula": "CuAlBr4", "space_group": "P-42c", "property": "point defect", "of": {"defect": "Mg on Al's site"}, "method": {"name": "HSE06 supercell at one k-point, with the atoms held where r²SCAN+rVV10 left them after a search in PBEsol, and corrected for its size", "program": "VASP 6.6.1, with our DFT code for the band gap and the permittivities, and pydefect 0.10.1 for the correction", "known_error": "Only two deep acceptors' levels were checked, which were 0.06 and 0.13 eV deeper than measured; it binds localised holes less deeply than our study in r²SCAN, by up to 2 eV in the widest gaps."}, "notes": ["Charges from +1 to −1 were calculated, in a supercell of 48 atoms whose images lie 11.2 Å apart. There, at one mean-value k-point, away from Γ, VASP relaxed nine defect structures with PBEsol, and then, with r²SCAN+rVV10, the best at each charge that the defect held. A relaxation stops, often at its first step in the second functional, once it is predicted to gain under 4 meV more in the first or 8 meV in the second, and that gain is counted. One that runs out of steps may have up to 50 meV left. The size correction (after Kumagai and Oba) uses a static permittivity of 4.6 to 5.6 by axis.", "Only the nearest neighbours are listed, so longer bonds may be left out.", "The remaining notes are on the crystal's structure and ground state.", "r²SCAN+rVV10 puts Cu's and Ag's filled d levels too high, so such a compound's gap is typically 1 to 2 eV too narrow, and can close."], "caution": "Some of these results are doubtful; see the notes after them.", "structure": {"cell": {"a": 5.617, "c": 10.573}, "sites": [["Cu", "2e", 0, 0, 0], ["Al", "2b", 0.5, 0, 0.25], ["Br", "8n", 0.2479, 0.265, 0.6267]], "relaxed_in": "r²SCAN+rVV10", "starting_structure": "a measured one from the Crystallography Open Database"}, "values": {"host_band_gap_eV": 3.99, "stable_charges": [0, -1], "further_charges_may_be_stable": true, "transition_levels": [{"charges": "0/-1", "above_valence_band_eV": null, "below_conduction_band_eV": null}]}, "ground_state": {"method": "r²SCAN+rVV10", "program": "our DFT code", "energy_above_hull_meV_per_atom": 0, "magnetic_order": "none"}, "notes_on_the_results": {"notes": ["VASP then ran HSE06 on two of the defect's structures and on the perfect cell, with the atoms held. Those are the states that were stable in r²SCAN or might become so, and the hybrid hasn't tested any other charge. The valence-band top is the perfect cell's highest level, moved by r²SCAN's step from its k-point to the true top, and the gap of 4.0 eV is HSE06's by our DFT code.", "As the Fermi level rises through the gap, the defect's charge goes from 0 to −1. (0/−1) isn't settled: at a charge of 0, the study in r²SCAN, with self-interaction taken out, traps its hole, and the hybrid binds it less than that study does, and by under 0.6 eV if at all, on a structure from that study. It isn't known whether the defect can turn positive.", "Counting from the valence-band top, the study from r²SCAN+rVV10's energies, in the same gap, has (0/−1) at 1.10 eV. That study's energy at a charge of 0 isn't plain r²SCAN's, whose self-interaction tends to spread a carrier. The trapped hole's energy is taken from its orbital, as calculated in the same structure without that carrier.", "At a charge of −1, it has 4 Br at 2.48 Å, where Al had 4 Br at 2.32 Å.", "With self-interaction taken out, the study in r²SCAN traps a hole 1.10 eV from the valence-band top, at a charge of 0. Methods can differ by half an eV or more on such a carrier, even on one structure.", "These further numbers aren't settled. A state at a charge of 0 isn't counted, since a carrier is bound less than in r²SCAN with its self-interaction taken out. If it is counted, then by HSE06's own states, at 0 and −1, (0/−1) lies 0.57 eV above the valence-band top.", "No starting structure put a second hole into the first one's distortion, so a state with two may lie lower than any here, which would deepen its level or add one.", "HSE06 often makes so wide a gap too narrow, by a few tenths of an eV or, in the widest, by over 2 eV, so levels may lie further from one edge or both than is given, and one just inside the true gap may be missed."]}, "run_times": {"this_property": ["Our DFT code, r²SCAN single point, 2 runs (12 atoms): 8 s (36 k-points) and 15 s (128 k-points) on 4 vCPUs (AMD EPYC).", "Our DFT code, r²SCAN single point with band energies, 3 runs (12 atoms): from 6 s (36 k-points, bands at 6 k-points) to 17 s (36 k-points, bands at 43 k-points) on 4 vCPUs (AMD EPYC), summing to 37 s.", "Our DFT code, HSE06 single point with band energies (12 atoms, 32 k-points, bands at 1 k-point): 52 s on 16 vCPUs (AMD EPYC).", "Our DFT code, r²SCAN DFPT Γ-point phonons, permittivity and Born charges with their ground state (12 atoms, 75 k-points, further k-points of its own for the field's response): 38 s on 16 vCPUs (AMD EPYC).", "pydefect, finite-size charge corrections, 14 runs: 1 to 3 s each on 4 vCPUs, summing to 28 s.", "Its runs, timed or not, include those on the perfect crystal, and the semilocal search for the defect's structures."]}}